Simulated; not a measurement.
{"material": "amorphous SiO₂/largely crystalline HfO₂ with an oxide layer of 50% Dy and 50% Gd, at 3.6×10¹⁴ cations/cm²", "family": "thinner and thicker dipole layers between amorphous silica and largely crystalline hafnia", "design": {"dopant": "Dy", "codopant": "Gd", "share": 50, "cations": 4}, "added_cations_1e14_per_cm2": {"Dy": 1.81, "Gd": 1.81}, "method": "Learned potentials made this structure. NEP89 quenched the two films, and PET-MAD relaxed them, and then, with every mass set to 25 u, melted the middle of the stack at 5000 K, held it at 3200 K for 4.5 ps, cooled it to 1400 K in 9 ps and then to 100 K, and relaxed it. r²SCAN in VASP at 420 eV (PAW, Γ point, dipole correction) then relaxed it for up to 12 steps, towards 0.12 eV/Å. Atoms tagged 0 stayed where the potentials put them, and those tagged 2 moved as one body. A threshold shift is the vacuum step of a blank, which is the same stack with a layer of HfO₂, less this stack's. The learned potential is poor for open 4f shells, so it melted Y in place of Dy, and only the DFT relaxation tells the two apart. There Dy is trivalent, with its 4f electrons held in the core, so their levels are left out of the gap. The learned potential is poor for open 4f shells, so it melted Y in place of Gd, and only the DFT relaxation tells the two apart. There Gd is trivalent, with its 4f electrons held in the core, so their levels are left out of the gap. Our DFT code has no PAW file of Eu, Gd or Yb with 4f in the core, so VASP calculated these cells. The undoped ones are our DFT code's. The blank's layer has as many cations as this one. What HSE06 adds to the blank is taken from a blank with eight. No cell was tested for whether bonds still join the silica to the hafnia.", "check_against_measurements": "At this dose the method failed its check. With La, Al and Y, mean shifts from the blank were 0.165 V off, where predicting no shift gives 0.166, though the three came out in the measured order. From the stack with no layer, which wasn't the check's zero, they were 0.05 V off. The measured values were interpolated or scaled from other doses, and the other elements and quantities are unchecked at this one. Measured with Dy alone, in other stacks: about −0.25 V from a 1 nm cap, of which an unknown share reached the interface (Van Elshocht et al., Journal of Vacuum Science and Technology B 27, 209, 2009). Measured with Gd alone, in other stacks: about −0.35 V from a cap of unknown dose, though +0.11 V without the gate's silicon overlayer (Caraveo-Frescas et al., Applied Physics Letters, 2012).", "limits": "There is no silicon channel, gate metal or fixed charge, and the layer was put at the interface by hand. The potentials have no explicit long-range electrostatics. PET-MAD's energies favour large dipoles more than r²SCAN's do, so it probably exaggerates differences between layers. The slab's free faces can set its gap. The melt's height is fixed by an assumed volume for each oxide, which the added thickness mostly repeats.", "note": "This is one small glass. Its step scatters from glass to glass by 0.6 to 1.2 V, depending on the layer, so only the mean of many is a prediction. A state's shares are of its weight inside VASP's PAW spheres, and another division would give other shares.", "caution": "Some of these results are doubtful; see the notes after them.", "zero_of_the_shifts": "The blank only adds HfO₂ to HfO₂, which should shift nothing, yet its vacuum step lies 0.21 ± 0.05 V from that of the stack with no layer, for an unknown cause. So the zero of these shifts is unsure by about that much, and those from the blank were mostly more negative than the measured ones.", "threshold_shift_of_all_cells_V": {"mean": -0.305, "standard_error": 0.072, "cells": 127, "mean_from_the_stack_with_no_layer": -0.09}, "r2SCAN": {"vacuum_step_hafnia_less_silica_eV": -0.536, "slab_gap_eV": 4.229, "highest_filled_state_shares": {"O": 0.92, "Si": 0.0, "Hf": 0.08, "Gd": 0.0, "Dy": 0.0}, "lowest_empty_state_shares": {"O": 0.14, "Si": 0.0, "Hf": 0.85, "Gd": 0.0, "Dy": 0.0}, "threshold_shift_V": -0.653, "largest_force_left_eV_per_angstrom": 0.196, "dopants": {"Dy": {"effective_coordination_number": 5.77, "oxygen_bond_angstrom": 2.289, "share_of_its_oxygens_on_Si": 0.31, "share_of_its_oxygens_on_Hf": 0.69}, "Gd": {"effective_coordination_number": 3.97, "oxygen_bond_angstrom": 2.202, "share_of_its_oxygens_on_Si": 0.5, "share_of_its_oxygens_on_Hf": 0.5}}, "Si_O_Si_bridges": 42, "oxygens_on_one_Si": 12, "O_O_bonds": 0}, "structure_from_the_learned_potentials": {"cell_angstrom": [10.5, 10.5, 28.0], "elements": "O O Si O O O O O O O Si O O O Si Si O O Si Si O O Si Si O O Si O Si Si O Si Si Si Si Si O Si Si O Si O Si O O O O O Si O O O O O O Si O O O O O O O Si O O Si O O O O O O Hf Hf Hf O O O Hf O O O O O Hf O O O Hf Hf Hf O O O Hf O O O O O Hf O O O O O O O Hf O O O O Hf O Hf O O Hf Hf O O O Hf O O O O O Hf O Hf Hf Hf Hf O Hf O O O Hf O Hf O Gd O Dy Dy O O O Gd O", "tags": "1010001011010010111101101000001110001111111110101111000010000010000101112211222121112211111212222121121221212212111112122111222222211112111222211111111111", "positions_angstrom": [[8.577, 8.546, 10.181], [10.096, 2.97, 6.14], [1.342, 9.508, 11.146], [10.276, 7.886, 8.263], [8.275, 9.634, 7.62], [0.673, 5.413, 7.381], [7.853, 3.532, 10.248], [6.567, 9.819, 5.475], [1.34, 6.436, 9.827], [1.286, 0.435, 11.956], [7.968, 6.648, 6.489], [3.578, 3.883, 19.242], [10.433, 0.871, 7.684], [6.603, 4.826, 8.481], [7.843, 5.479, 12.524], [10.237, 1.318, 6.13], [1.831, 5.666, 12.343], [8.785, 4.112, 12.679], [8.708, 2.431, 12.486], [1.521, 5.149, 10.79], [8.426, 7.992, 5.633], [3.512, 1.934, 11.15], [4.208, 2.372, 15.733], [3.906, 7.888, 8.039], [4.043, 6.978, 11.859], [9.047, 0.356, 5.505], [1.273, 0.52, 8.515], [5.052, 3.951, 6.659], [8.095, 9.594, 6.007], [8.754, 8.41, 8.571], [5.258, 3.932, 10.627], [4.244, 8.415, 11.12], [3.958, 3.138, 10.135], [2.573, 0.771, 5.975], [4.541, 2.48, 7.11], [5.128, 10.182, 6.14], [2.822, 9.102, 11.577], [1.872, 1.802, 11.253], [9.079, 8.33, 11.716], [8.948, 6.784, 12.406], [6.638, 4.549, 10.071], [5.55, 9.19, 11.506], [3.082, 6.555, 13.096], [2.705, 4.206, 10.179], [4.502, 5.949, 17.012], [2.347, 10.496, 7.411], [1.441, 2.867, 12.391], [4.578, 6.407, 7.89], [9.463, 3.447, 10.127], [0.042, 4.504, 10.729], [7.048, 5.72, 11.116], [9.607, 2.136, 11.089], [7.896, 7.128, 8.058], [5.435, 1.147, 6.822], [3.135, 2.264, 6.314], [9.962, 4.317, 7.102], [8.456, 9.499, 12.646], [4.354, 2.448, 8.716], [2.32, 7.533, 7.8], [6.473, 6.124, 6.132], [8.878, 5.3, 6.379], [1.109, 0.936, 5.294], [4.147, 8.374, 9.521], [0.96, 6.769, 8.275], [9.624, 3.639, 8.549], [4.681, 8.892, 7.025], [5.628, 5.337, 7.282], [1.503, 1.746, 9.614], [3.78, 10.468, 5.216], [0.212, 8.521, 11.75], [9.632, 1.68, 13.647], [1.114, 9.772, 9.57], [5.773, 5.699, 20.774], [7.028, 2.197, 22.355], [8.225, 7.466, 16.329], [6.877, 2.094, 17.417], [8.496, 5.701, 20.96], [5.774, 2.198, 20.773], [5.736, 0.448, 22.73], [3.28, 5.69, 18.436], [5.734, 7.454, 22.729], [5.41, 1.329, 16.138], [0.563, 0.468, 15.375], [1.479, 0.204, 18.346], [0.481, 3.95, 22.721], [9.612, 7.45, 21.248], [3.053, 1.77, 14.676], [1.508, 5.472, 17.679], [8.727, 7.367, 19.064], [1.059, 2.313, 14.272], [8.009, 9.312, 18.822], [7.03, 9.196, 22.355], [8.765, 2.116, 16.813], [3.248, 2.2, 20.969], [5.776, 9.195, 20.772], [9.61, 3.95, 21.247], [0.482, 0.449, 22.722], [7.401, 10.347, 14.988], [8.498, 9.199, 20.961], [6.624, 3.653, 18.574], [9.615, 8.193, 14.738], [4.36, 7.452, 21.259], [9.287, 4.432, 18.83], [8.177, 7.448, 22.778], [2.922, 3.95, 22.781], [9.354, 0.375, 19.183], [5.734, 3.952, 22.73], [3.982, 5.819, 14.163], [8.175, 3.95, 22.774], [1.773, 9.198, 22.355], [0.633, 3.97, 15.144], [0.48, 7.449, 22.722], [4.626, 9.785, 14.298], [3.334, 2.497, 17.083], [7.556, 5.383, 18.858], [7.331, 5.691, 16.932], [2.541, 2.146, 18.788], [0.524, 5.694, 20.765], [7.249, 1.832, 12.537], [1.774, 5.697, 22.354], [7.029, 5.7, 22.355], [6.803, 8.265, 17.669], [9.135, 9.491, 16.989], [5.107, 3.666, 15.417], [9.611, 0.45, 21.249], [3.246, 9.202, 20.969], [2.921, 0.45, 22.784], [3.246, 5.701, 20.968], [0.52, 2.198, 20.767], [8.177, 0.448, 22.776], [4.362, 0.45, 21.26], [0.761, 2.602, 17.816], [9.226, 10.131, 14.523], [10.211, 0.807, 17.464], [2.93, 9.406, 18.685], [4.362, 3.952, 21.258], [3.439, 9.254, 16.789], [5.596, 5.661, 15.34], [3.61, 7.536, 19.181], [0.523, 9.195, 20.767], [8.494, 2.199, 20.961], [1.775, 2.199, 22.353], [2.92, 7.45, 22.782], [10.478, 4.426, 17.163], [9.734, 6.004, 16.067], [2.66, 9.677, 14.797], [3.921, 0.53, 19.145], [5.683, 9.539, 16.276], [0.168, 6.354, 14.154], [6.758, 0.336, 18.209], [2.103, 7.594, 13.956], [6.57, 7.599, 15.258], [6.282, 10.463, 13.01], [6.962, 5.468, 13.818]]}, "structure_after_r2SCAN": {"cell_angstrom": [10.5, 10.5, 28.0], "elements": "O O Si O O O O O O O Si O O O Si Si O O Si Si O O Si Si O O Si O Si Si O Si Si Si Si Si O Si Si O Si O Si O O O O O Si O O O O O O Si O O O O O O O Si O O Si O O O O O O Hf Hf Hf O O O Hf O O O O O Hf O O O Hf Hf Hf O O O Hf O O O O O Hf O O O O O O O Hf O O O O Hf O Hf O O Hf Hf O O O Hf O O O O O Hf O Hf Hf Hf Hf O Hf O O O Hf O Hf O Gd O Dy Dy O O O Gd O", "tags": "1010001011010010111101101000001110001111111110101111000010000010000101112211222121112211111212222121121221212212111112122111222222211112111222211111111111", "positions_angstrom": [[8.596, 8.604, 10.17], [10.096, 2.97, 6.14], [1.374, 9.523, 11.143], [10.276, 7.886, 8.263], [8.275, 9.634, 7.62], [0.673, 5.413, 7.381], [7.841, 3.574, 10.244], [6.567, 9.819, 5.475], [1.358, 6.454, 9.822], [1.317, 0.457, 11.954], [7.968, 6.648, 6.489], [3.564, 4.271, 18.991], [10.433, 0.871, 7.684], [6.603, 4.826, 8.481], [7.834, 5.596, 12.48], [10.237, 1.318, 6.13], [1.867, 5.658, 12.295], [8.798, 4.254, 12.622], [8.704, 2.572, 12.49], [1.525, 5.148, 10.761], [8.426, 7.992, 5.633], [3.517, 1.952, 11.131], [4.301, 2.656, 15.581], [3.906, 7.888, 8.039], [4.082, 6.98, 11.848], [9.047, 0.356, 5.505], [1.273, 0.52, 8.515], [5.052, 3.951, 6.659], [8.095, 9.594, 6.007], [8.754, 8.41, 8.571], [5.246, 3.97, 10.621], [4.274, 8.418, 11.114], [3.958, 3.161, 10.123], [2.573, 0.771, 5.975], [4.541, 2.48, 7.11], [5.128, 10.182, 6.14], [2.854, 9.118, 11.583], [1.876, 1.82, 11.221], [9.088, 8.464, 11.717], [8.903, 6.927, 12.398], [6.628, 4.587, 10.073], [5.606, 9.175, 11.448], [3.136, 6.477, 13.067], [2.698, 4.215, 10.11], [4.422, 6.322, 16.821], [2.347, 10.496, 7.411], [1.412, 2.946, 12.266], [4.578, 6.407, 7.89], [9.448, 3.489, 10.123], [0.024, 4.566, 10.684], [7.042, 5.798, 11.064], [9.583, 2.193, 11.094], [7.896, 7.128, 8.058], [5.435, 1.147, 6.822], [3.135, 2.264, 6.314], [9.962, 4.317, 7.102], [8.526, 9.694, 12.59], [4.354, 2.448, 8.716], [2.32, 7.533, 7.8], [6.473, 6.124, 6.132], [8.878, 5.3, 6.379], [1.109, 0.936, 5.294], [4.126, 8.381, 9.518], [0.96, 6.769, 8.275], [9.624, 3.639, 8.549], [4.681, 8.892, 7.025], [5.628, 5.337, 7.282], [1.502, 1.752, 9.593], [3.78, 10.468, 5.216], [0.242, 8.54, 11.754], [9.656, 1.884, 13.645], [1.13, 9.777, 9.571], [5.812, 6.082, 20.51], [7.067, 2.58, 22.091], [8.176, 7.776, 16.094], [6.844, 2.51, 17.063], [8.535, 6.084, 20.696], [5.813, 2.581, 20.509], [5.775, 0.831, 22.466], [3.203, 6.079, 18.25], [5.773, 7.837, 22.465], [5.395, 1.471, 15.814], [0.681, 0.808, 15.284], [1.455, 0.634, 18.201], [0.52, 4.333, 22.457], [9.651, 7.832, 20.984], [3.154, 2.356, 14.438], [1.462, 5.914, 17.424], [8.773, 7.783, 18.831], [1.13, 2.608, 14.202], [8.049, 9.741, 18.554], [7.069, 9.579, 22.091], [8.774, 2.522, 16.584], [3.287, 2.583, 20.705], [5.815, 9.577, 20.508], [9.649, 4.332, 20.983], [0.521, 0.832, 22.458], [7.393, 10.414, 14.887], [8.537, 9.581, 20.697], [6.722, 3.978, 18.369], [9.768, 8.475, 14.624], [4.399, 7.835, 20.995], [9.327, 4.796, 18.644], [8.216, 7.83, 22.514], [2.961, 4.332, 22.517], [9.377, 0.77, 18.951], [5.773, 4.335, 22.466], [4.036, 5.665, 14.08], [8.214, 4.332, 22.51], [1.812, 9.581, 22.091], [0.639, 4.319, 14.953], [0.519, 7.832, 22.458], [4.514, 9.927, 14.143], [3.396, 2.728, 16.906], [7.57, 5.706, 18.691], [7.264, 6.06, 16.788], [2.564, 2.5, 18.595], [0.563, 6.076, 20.501], [7.234, 2.005, 12.554], [1.813, 6.08, 22.09], [7.068, 6.082, 22.091], [6.88, 8.643, 17.41], [9.219, 9.953, 16.731], [5.469, 3.841, 15.679], [9.65, 0.833, 20.985], [3.285, 9.585, 20.705], [2.96, 0.833, 22.52], [3.285, 6.084, 20.704], [0.56, 2.58, 20.503], [8.216, 0.831, 22.512], [4.401, 0.833, 20.996], [0.82, 3.01, 17.584], [9.261, 10.394, 14.522], [10.248, 1.254, 17.271], [2.824, 9.766, 18.539], [4.401, 4.335, 20.994], [3.303, 9.524, 16.647], [5.645, 5.894, 15.293], [3.619, 7.915, 18.963], [0.562, 9.578, 20.503], [8.533, 2.581, 20.697], [1.814, 2.582, 22.089], [2.959, 7.832, 22.518], [10.475, 4.776, 16.974], [9.604, 6.247, 15.869], [2.53, 9.714, 14.611], [3.901, 0.852, 18.916], [5.552, 9.79, 16.142], [0.165, 6.524, 14.017], [6.799, 0.741, 17.918], [2.199, 7.545, 13.929], [6.507, 7.807, 15.043], [6.276, 10.571, 12.923], [6.952, 5.582, 13.768]]}, "notes_on_the_results": {"known_limit": "Where our DFT code holds a lanthanide's 4f shell in the core, it uses pslibrary's PAW files with an added f projector. That projector was set by agreement with VASP, so a repeat in VASP isn't wholly independent. "}, "run_times": ["melt and quench of 2 cells with the learned potential PET-MAD, 64 runs (154 atoms): 1,922 to 4,210 s each on 4 vCPUs (AMD EPYC, Intel Xeon).", "r²SCAN relaxation in VASP, 128 runs (154 atoms): 624 to 10,352 s each on 16 vCPUs (AMD EPYC, Intel Xeon).", "HSE06 single point in VASP, 4 runs (154 atoms): 999 to 1,909 s each on 16 vCPUs (AMD EPYC, Intel Xeon)."]}